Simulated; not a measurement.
{"formula": "MgCrV(PO4)2(OH)2", "space_group": "P-1", "property": "orbital make-up of the electronic states", "method": {"name": "r²SCAN+U (U = 1 eV on Cr and 1 eV on V), with Löwdin's projections of the states", "program": "our DFT code", "known_error": "In our tests on eleven compounds of Cr to Ni, VASP's U, which acts on other orbitals than our DFT code's, gave the d states 1 to 9 points more of the valence edge, in one made the lowest empty state another band's, and moved the d states' centre up by up to 0.4 eV and the anion's p down by up to 0.6 in the five where those were compared, while another choice of orbitals often changes a share by 10 to 60% of itself."}, "notes": ["Our DFT code projects the states on free atoms' orbitals, made orthogonal by Löwdin's method, and our own script averages over energy, so counts and shares are approximate.", "A shell's centre is the mean energy of the middle 80% of its filled states, over all its element's atoms, and its marks are the means around their 10% and 90% points. Its count includes its share of the bonds, so a formally empty shell has one too.", "What a shell has below the lowest energy that is counted, as in the 2s bands of N, O and F, is left out, so its count can be short.", "Energies are from the valence-band top, and states are counted down to −12 eV. A shell may have gaps between its marks, so its centre is a mean and needn't be a level. Weight in a distant band can pull a mark far out, and the centre too.", "The U lowers the filled states of the shell that it acts on and raises the empty ones, so these figures depend on its size.", "The shares of the highest filled and the lowest empty state are means over any states that are degenerate with them. Those within 0.3 eV can differ, since a flatter band nearby can outweigh that state.", "The rest of the states lies in shells that aren't named, such as most elements' outer s, or in no orbital, as between the atoms. Most metals' empty p shells aren't projected on, so their neighbours' counts and shares take in part of that weight.", "The remaining notes are on the crystal's structure and ground state.", "In our tests on oxides, the gap in r²SCAN with a U missed measured ones by 0.5 eV on average, and was about as often too wide as too narrow.", "r²SCAN+U can choose the wrong magnetic order, or give one to a crystal that really has none."], "caution": "The crystal's structure or ground state is in some doubt; see the notes after the results.", "structure": {"cell": {"a": 5.135, "b": 5.362, "c": 7.251, "alpha": 110.6, "beta": 107.93, "gamma": 92.81}, "sites": [["Mg", "1a", 0, 0, 0], ["Cr", "1c", 0, 0.5, 0], ["V", "1f", 0.5, 0, 0.5], ["H", "2i", 0.0164, 0.1406, 0.6918], ["P", "2i", 0.3864, 0.5989, 0.7469], ["O", "2i", 0.1239, 0.8578, 0.2422], ["O", "2i", 0.1977, 0.6897, 0.8803], ["O", "2i", 0.3067, 0.3194, 0.1022], ["O", "2i", 0.3129, 0.2904, 0.6359], ["O", "2i", 0.3437, 0.7502, 0.6013]], "relaxed_in": "r²SCAN+U (U = 1 eV on Cr and 1 eV on V)", "starting_structure": "a calculated one from the Materials Project"}, "values": {"filled_shells": {"Cr 3d": {"electrons_per_atom": 4.1, "centre_eV": -3.19, "lower_mark_eV": -7.0, "upper_mark_eV": -1.3}, "V 3d": {"electrons_per_atom": 3.0, "centre_eV": -2.09, "lower_mark_eV": -6.6, "upper_mark_eV": -0.1}, "H 1s": {"electrons_per_atom": 0.3, "centre_eV": -7.24, "lower_mark_eV": -8.3, "upper_mark_eV": -5.0}, "P 3p": {"electrons_per_atom": 1.0, "centre_eV": -6.73, "lower_mark_eV": -8.0, "upper_mark_eV": -3.8}, "O 2p": {"electrons_per_atom": 5.1, "centre_eV": -4.57, "lower_mark_eV": -7.9, "upper_mark_eV": -2.2}}, "shares_within_0.3_eV_of_the_valence_band_top_percent": {"V 3d": 76, "O 2p": 19, "Cr 3d": 1, "P 3p": 1, "the rest": 2}, "shares_within_0.3_eV_of_the_conduction_band_bottom_percent": {"V 3d": 85, "O 2p": 10, "P 3p": 1, "Cr 3d": 1, "the rest": 2}, "shares_of_the_highest_filled_state_percent": {"V 3d": 74, "O 2p": 23, "P 3p": 1, "the rest": 2}, "shares_of_the_lowest_empty_state_percent": {"V 3d": 88, "O 2p": 7, "P 3p": 2, "Cr 3d": 1, "the rest": 2}}, "ground_state": {"method": "r²SCAN+U", "program": "our DFT code", "energy_above_hull_meV_per_atom": 0, "magnetic_order": "antiferromagnetic"}, "notes_on_the_results": {"notes": ["The remaining notes are on the crystal's structure and ground state.", "The electrons with a U may settle in several states, and this is the lowest that a search found in this cell."]}, "run_times": {"this_property": ["Our DFT code, r²SCAN+U single point with density of states (34 atoms, 72 k-points, 648-point k-mesh for the density of states, spin-polarised): 3.1 min on 16 vCPUs (AMD EPYC)."]}}